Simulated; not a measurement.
{"series": "Scattering at the faces of Al (fcc), with about 8 O atoms on each nm², laid at random and annealed", "what_changes": "the face", "about": "These values are gathered from the members' own records, and the series may have further members that aren't given here. A pair of members is compared in the methods that have both. The methods disagree on it if two put it in opposite orders, each by more than any stated margin, and it's otherwise too close to tell if one is within that margin. Signs are counted likewise. A percentage is null where the mean size is within the margin. Agreement between methods doesn't show that they're right.", "quantities": [{"quantity": "drift_lost", "methods_and_checks": ["Plane-wave PAW DFT in the DFT code gave the probabilities with which the face reflects each Bloch state at the Fermi level of a half-infinite crystal into each other one. Boltzmann's equation then gave what that costs a current along the face, with the crystal's own band velocities and one mean free path for all states. Nothing is fitted. Structures were relaxed in r²SCAN (with rVV10 under a sheet), in cells about 1 nm wide, but for steps and ordered layers. A learned potential first relaxed any defects and roughness, and annealed or melted any cover that was laid at random, which may have ordered. All methods share those structures. Faces and their endings were chosen by their geometry, and not by their energies. drift_lost is 0 for a face that keeps every electron's velocity along it, and 1 for a diffuse one, and it passes 1 where electrons are turned back. One minus it is the specularity that gives a thick film the same resistivity under Fuchs' boundary condition on this crystal's own Fermi surface. That isn't the one that the free-electron formula would fit, nor the share that keeps its wavevector. The added resistivity times the thickness is for one such face on a film that is much thicker than the mean free path, and doesn't depend on that path. Both are means over the current's directions in the face, unless one is named. A point defect's cross-section is the rise in drift_lost over the flat bare face's, times the area for each defect. The atoms are frozen. Left out are roughness on scales beyond the cell, any conduction by surface states or by a covering layer itself, collisions while an electron lingers at the face, and a thin film's own quantised bands. This method missed its lab check. The main method differed from 14 measured rises in resistivity of thin single-crystal films, of 6 elemental metals, by a factor of 1.8 on average (all too low), with a guessed roughness or cover and the other face diffuse. In the one magnet it was over fourfold too low. It differed from 12 measured effects of covering or roughening a face by a factor of 2.0 on average, and on differences between one metal's covers did hardly better than predicting none. Nearly all of those measurements are from one laboratory. No compound has a firm check. Earlier calculations of scattering at faces missed too. For adsorbates in eight small cells, a cutoff of 570 eV, a thicker slab and a denser self-consistent mesh each moved drift_lost by at most 1.5%, four times the summed k-points by at most 3% (but one bare face's by 7%), and a deeper and finer relaxation by at most 6%. Cells 1.5 times as wide moved it by at most 3% for four rough faces and by +13% for an oxidised one, and raised four lone adsorbates' cross-sections by 0 to 23%. A smearing of 0.2 eV can itself change a face's reflections. Quantum wave packets, in tight-binding models fitted to DFT, were run on wide unrelaxed films 4 to 10 nm thick, with a lifetime of 15 fs. Their rise over the bulk's resistivity was the following multiple of this model's for the same finite film: 1.07 to 1.4 for rough Cu(111) and Cu(100), 1.4 to 1.6 for rough Rh(111), 1.6 to 2.4 for rough Mo(100), 0.8 to 0.9 for flat Cu(111), 1.2 to 1.3 for flat Rh(111), and 1.6 to 1.9 for flat Mo(100). On flat Cu(100) they gave a rise of 2 to 4%, where this model gives under 0.5%."], "members": [{"member": "Al(111)", "note": "Its two samples' drift_lost differs by 0.09.", "r²SCAN": 0.913, "PBEsol": 0.911, "LAK": 0.918}, {"member": "Al(100)", "r²SCAN": 0.731, "PBEsol": 0.726, "LAK": 0.741}], "agreement": {"margin": 0.02, "all methods": {"on_each_member's_sign": {"agree": 2, "disagree": 0}, "on_each_pair's_order": {"agree": 1, "disagree": 0}}, "PBEsol against r²SCAN": {"on_each_member's_sign": {"agree": 2, "disagree": 0}, "on_each_pair's_order": {"agree": 1, "disagree": 0}, "mean_difference": -0.0035, "mean_absolute_difference_as_percent_of_the_mean_size": 0.4, "mean_absolute_difference_in_changes_between_members_as_percent_of_their_mean_size": 1.6}, "LAK against r²SCAN": {"on_each_member's_sign": {"agree": 2, "disagree": 0}, "on_each_pair's_order": {"agree": 1, "disagree": 0}, "mean_difference": 0.0075, "mean_absolute_difference_as_percent_of_the_mean_size": 0.9, "mean_absolute_difference_in_changes_between_members_as_percent_of_their_mean_size": 2.7}}}, {"quantity": "one face's added resistivity times the film's thickness, in µΩ cm nm", "methods_and_checks": ["Plane-wave PAW DFT in the DFT code gave the probabilities with which the face reflects each Bloch state at the Fermi level of a half-infinite crystal into each other one. Boltzmann's equation then gave what that costs a current along the face, with the crystal's own band velocities and one mean free path for all states. Nothing is fitted. Structures were relaxed in r²SCAN (with rVV10 under a sheet), in cells about 1 nm wide, but for steps and ordered layers. A learned potential first relaxed any defects and roughness, and annealed or melted any cover that was laid at random, which may have ordered. All methods share those structures. Faces and their endings were chosen by their geometry, and not by their energies. drift_lost is 0 for a face that keeps every electron's velocity along it, and 1 for a diffuse one, and it passes 1 where electrons are turned back. One minus it is the specularity that gives a thick film the same resistivity under Fuchs' boundary condition on this crystal's own Fermi surface. That isn't the one that the free-electron formula would fit, nor the share that keeps its wavevector. The added resistivity times the thickness is for one such face on a film that is much thicker than the mean free path, and doesn't depend on that path. Both are means over the current's directions in the face, unless one is named. A point defect's cross-section is the rise in drift_lost over the flat bare face's, times the area for each defect. The atoms are frozen. Left out are roughness on scales beyond the cell, any conduction by surface states or by a covering layer itself, collisions while an electron lingers at the face, and a thin film's own quantised bands. This method missed its lab check. The main method differed from 14 measured rises in resistivity of thin single-crystal films, of 6 elemental metals, by a factor of 1.8 on average (all too low), with a guessed roughness or cover and the other face diffuse. In the one magnet it was over fourfold too low. It differed from 12 measured effects of covering or roughening a face by a factor of 2.0 on average, and on differences between one metal's covers did hardly better than predicting none. Nearly all of those measurements are from one laboratory. No compound has a firm check. Earlier calculations of scattering at faces missed too. For adsorbates in eight small cells, a cutoff of 570 eV, a thicker slab and a denser self-consistent mesh each moved drift_lost by at most 1.5%, four times the summed k-points by at most 3% (but one bare face's by 7%), and a deeper and finer relaxation by at most 6%. Cells 1.5 times as wide moved it by at most 3% for four rough faces and by +13% for an oxidised one, and raised four lone adsorbates' cross-sections by 0 to 23%. A smearing of 0.2 eV can itself change a face's reflections. Quantum wave packets, in tight-binding models fitted to DFT, were run on wide unrelaxed films 4 to 10 nm thick, with a lifetime of 15 fs. Their rise over the bulk's resistivity was the following multiple of this model's for the same finite film: 1.07 to 1.4 for rough Cu(111) and Cu(100), 1.4 to 1.6 for rough Rh(111), 1.6 to 2.4 for rough Mo(100), 0.8 to 0.9 for flat Cu(111), 1.2 to 1.3 for flat Rh(111), and 1.6 to 1.9 for flat Mo(100). On flat Cu(100) they gave a rise of 2 to 4%, where this model gives under 0.5%."], "members": [{"member": "Al(111)", "note": "Its two samples' drift_lost differs by 0.09.", "r²SCAN": 8.64, "PBEsol": 8.14, "LAK": 8.88}, {"member": "Al(100)", "r²SCAN": 8.26, "PBEsol": 7.68, "LAK": 8.59}], "agreement": {"margin": 0.3, "all methods": {"on_each_member's_sign": {"agree": 2, "disagree": 0}, "on_each_pair's_order": {"agree": 0, "disagree": 0, "too_close_to_tell": 1}}, "PBEsol against r²SCAN": {"on_each_member's_sign": {"agree": 2, "disagree": 0}, "on_each_pair's_order": {"agree": 1, "disagree": 0}, "mean_difference": -0.54, "mean_absolute_difference_as_percent_of_the_mean_size": 6.4, "mean_absolute_difference_in_changes_between_members_as_percent_of_their_mean_size": 21.1}, "LAK against r²SCAN": {"on_each_member's_sign": {"agree": 2, "disagree": 0}, "on_each_pair's_order": {"agree": 0, "disagree": 0, "too_close_to_tell": 1}, "mean_difference": 0.285, "mean_absolute_difference_as_percent_of_the_mean_size": 3.4, "mean_absolute_difference_in_changes_between_members_as_percent_of_their_mean_size": 23.7}}}]}